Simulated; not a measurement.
{"formula": "Ni2VGa", "space_group": "Fm-3m", "property": "relaxed structure and ground state", "method": {"name": "HSEsol", "program": "dft", "in_general": "The crystal is relaxed with density functional theory in a plane-wave PAW code, using HSEsol, a hybrid of PBEsol with a quarter of exact exchange at short range, with spin. DFT starts from a learned potential's guess (PET-MAD or PET-OMat) where that lies near the starting structure, and from the starting structure too where the guess goes far. A few collinear magnetic orders are tried wherever a moment survives, and the relaxation keeps the starting symmetry unless such an order lowers it. All this is at 0 K, for perfectly ordered crystals, without zero-point energy, spin–orbit coupling, a Hubbard U or long-range dispersion forces. Here r²SCAN relaxes each crystal first and searches its magnetic orders. HSEsol then relaxes it again on a coarser k-mesh, and its energy is corrected to the usual mesh by the change that r²SCAN shows between the two. In HSE06, where we tested it, that leaves an error of about 2 meV per atom in an insulator, and up to 20 in a metal. Where both functionals give a crystal no moments and a gap of over 0.15 eV, and r²SCAN shows that the coarser mesh displaces its structure, that is corrected in the same way.", "caveats": ["Elemental Ni's magnetic order and energy are in doubt, since its d orbitals have several states. In our tests in HSE06, a ferromagnet of lower symmetry lay 0.05 eV per atom below the cubic one that was compared.", "In a magnetic alloy or element, HSEsol has several states of the d orbitals, and one of lower symmetry may lie below this one. In our tests in HSE06 one did in four of eight such metals, by 0.04 to 0.21 eV per atom.", "HSEsol keeps HSE06's screening length, which HSE06's authors chose partly by its agreement with 13 solids' measured band gaps."]}, "notes": ["In a magnetic alloy or element, HSEsol has several states of the d orbitals, and one of lower symmetry may lie below this one. In our tests in HSE06 one did in four of eight such metals, by 0.04 to 0.21 eV per atom.", "HSEsol began from r²SCAN's result, and ran on a coarser k-mesh. Its energy is corrected to the usual mesh by the change that r²SCAN shows between the two, which in a metal leaves it uncertain by 5 to 20 meV per atom.", "Elemental Ni's magnetic order and energy are in doubt, since its d orbitals have several states. In our tests in HSE06, a ferromagnet of lower symmetry lay 0.05 eV per atom below the cubic one that was compared."], "structure": {"cell": {"a": 5.704}, "sites": [["Ni", "8c", 0.25, 0.25, 0.25], ["V", "4a", 0, 0, 0], ["Ga", "4b", 0.5, 0.5, 0.5]], "relaxed_in": "HSEsol", "starting_structure": "a measured one from the Crystallography Open Database", "before_relaxation": {"space_group": "Fm-3m", "cell": {"a": 5.806}, "sites": [["Ni", "8c", 0.25, 0.25, 0.25], ["V", "4a", 0, 0, 0], ["Ga", "4b", 0.5, 0.5, 0.5]]}}, "values": {"volume_Å3_per_atom": 11.6, "density_g_per_cm3": 8.52, "formation_energy_eV_per_atom": -0.354, "band_gap_eV": 0.0, "magnetic_order": "ferromagnetic", "net_spin_moment_μB_per_formula_unit": 0.73, "largest_atomic_spin_moment_μB": 0.87}, "measured": ["Measured at an unlisted temperature: a = 5.806 Å (Dopovidi Akademii Nauk Ukrains'koi RSR, page 1329, 1962; COD 1522462). The relaxed volume is 5.2% smaller."], "notes_on_the_results": {"notes": ["Relaxed Ni₂VGa: space group Fm-3m, 4 atoms in the primitive cell, 11.60 Å³ per atom, 8.52 g/cm³", "Neighbours: Ni has 4 Ga at 2.47 Å, 4 V at 2.47 Å and 6 Ni at 2.85 Å. V has 8 Ni at 2.47 Å and 6 Ga at 2.85 Å. Ga has 8 Ni at 2.47 Å and 6 V at 2.85 Å.", "Formation energy: −0.354 eV per atom, from ferromagnetic fcc Ni (space group Fm-3m), bcc V (space group Im-3m, ferromagnetic in the lowest state that our search found in HSEsol, unlike the real metal) and α-Ga (space group Cmce).", "Magnetism: ferromagnetic, with a net moment of 0.73 μB per formula unit (μ₀M = 0.184 T). The moments within atomic spheres, whose radii are about 0.4 of each atom's shortest bond and so grow with it, are Ni −0.09, V 0.87 μB. r²SCAN gives smaller moments or none. These came from a start with parallel high spins in HSEsol, which ended 11 meV per atom below its run from r²SCAN's state, before any atom moved. Opposed spins of that size weren't tried, so they may lie lower.", "r²SCAN had relaxed the crystal to 11.83 Å³ per atom.", "Band gap (HSEsol): none, so it is a metal."]}, "run_times": {"this_calculation": ["r²SCAN single point, 19 runs: from 3 s (4 atoms, 8×8×8 k-mesh) to 27 s (8 atoms, 432 k-points, spin-polarised, light settings) on 4 vCPUs, summing to 3.5 min.", "r²SCAN relaxation, 2 runs (4 atoms, 4 steps): 10 s (9×9×9 k-mesh) and 15 s (16×16×16 k-mesh) on 4 vCPUs (Intel Xeon).", "r²SCAN relaxation, 4 runs (4 atoms, 16×16×16 k-mesh, spin-polarised): from 6 s (4 steps) to 12 s (5 steps) on 16 vCPUs, summing to 34 s.", "HSEsol single point, 3 runs (4 atoms, 8×8×8 k-mesh): from 48 s to 4.9 min (spin-polarised) on 16 vCPUs (Intel Xeon), summing to 8.1 min.", "HSEsol relaxation, 2 runs (4 atoms, 8×8×8 k-mesh): 68 s (4 steps) and 4.3 min (spin-polarised, 5 steps) on 16 vCPUs (AMD EPYC).", "Together these used 4.0 vCPU-hours."]}}